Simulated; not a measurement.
{"formula": "Li3Pa3VSe8", "space_group": "R-3m", "property": "relaxed structure and formation energy", "method": {"name": "r²SCAN", "program": "dft", "known_error": "On compounds of Pa to Cm in our tests, with or without rVV10, it missed over 50 measured formation enthalpies by 0.07 to 0.08 eV per atom and 147 volumes by 2.2% on average. Its competing phases and elements may have used any of our builds. Put on one zero, their energies agreed within 0.13 meV per atom in nine of ten, but about one magnetic run in fifty ended in another state."}, "notes": ["A learned potential took the relaxation's first steps, and DFT finished it. No distortion of lower symmetry was looked for, except any that an order of spins or orbitals brings, so the crystal may be unstable against one.", "The values with spin–orbit coupling rest on a further run, with no atom moved and the spins started along c. All the others leave it out. With Pa to Cm we haven't tested the coupling's effect on the formation energy against measurement, and it can differ much between functionals and between programs.", "The hull is built from a list of measured and predicted phases of these elements, in the same method. Most of those were relaxed by a learned potential and then loosely by DFT, which in a few left the potential's cell as it was.", "In our tests the cohesive energies of 22 transition metals missed by 0.4 eV per atom on average, and a compound carries its elements' errors in proportion.", "In our tests the cohesive energies of Th to Cm missed by up to 1 eV per atom.", "The states at the Fermi level are averaged over about 0.1 eV.", "A label such as Se1 counts that element's sites, in the structure's order.", "Our list of phases has no other structure of this formula, so none was compared.", "Few compounds of Pa have been made, so a missing competing phase is likelier than usual.", "A partly filled 5f shell has several states in r²SCAN, and a calculation can end in one that is up to 0.1 eV per atom above the lowest, with another gap and another ranking of the magnetic orders.", "The moments on protactinium are the spins alone, without the orbital moment, which opposes the spin and is usually as large or larger. The real moments on protactinium, and their order, may be quite different, or they may vanish.", "Protactinium has no stable isotope, so this crystal is radioactive.", "r²SCAN puts the filled 5f levels of protactinium too high and the empty ones too low, which can close a gap, and then makes its magnetic order unreliable.", "Without a U, r²SCAN can turn an insulating sulfide or selenide with moments into a metal, as r²SCAN did GaV₄S₈ in our tests, though most such metals had no gap in HSE06 either.", "r²SCAN can give a metal moments that are too large, or that the real one lacks, and can choose the wrong order."], "caution": "Some of these results are doubtful; see the notes after them.", "structure": {"cell": {"a": 8.02, "c": 19.72}, "sites": [["Li", "9d", 0.5, 0, 0.5], ["Pa", "9e", 0.5, 0, 0], ["V", "3a", 0, 0, 0], ["Se", "6c", 0, 0, 0.2458], ["Se", "18h", 0.1572, 0.8428, 0.0812]], "relaxed_in": "r²SCAN", "before_relaxation": {"source": "a calculated one from the Alexandria database", "space_group": "R-3m", "cell": {"a": 7.895, "c": 19.997}, "sites": [["Li", "9d", 0.5, 0, 0.5], ["Pa", "9e", 0.5, 0, 0], ["V", "3a", 0, 0, 0], ["Se", "6c", 0, 0, 0.2439], ["Se", "18h", 0.1553, 0.8447, 0.0812]]}}, "values": {"formation_energy_eV_per_atom": -1.473, "energy_above_hull_meV_per_atom": 38, "cohesive_energy_eV_per_atom": 4.72, "band_gap_eV": 0.0, "states_at_fermi_level_per_eV_per_atom": 0.49, "unenhanced_sommerfeld_coefficient_mJ_per_K2_per_mol_of_atoms": 1.15, "density_g_per_cm3": 6.33, "volume_Å3_per_atom": 24.41, "magnetic_order": "ferromagnetic", "kind_of_order_is_decided_in_this_method": false, "net_moment_μB_per_formula_unit": 7.0, "formation_energy_with_spin_orbit_eV_per_atom": -1.47, "band_gap_with_spin_orbit_eV": 0.0, "states_at_fermi_level_with_spin_orbit_per_eV_per_atom": 0.68, "dimensions_of_bonding": 3, "is_polar": false, "nearest_neighbours_Å": {"V–Se": 2.71, "Li–Se": 2.79, "Pa–Se": 2.87}, "neighbours": {"Li": "6 Se (2 at 2.79 and 4 at 2.81 Å) [LiSe₆ octahedron, angles 84 to 96°]", "Pa": "6 Se (4 at 2.87 and 2 at 2.89 Å) [PaSe₆ octahedron, angles 85 to 95°]", "V": "6 Se at 2.71 Å [VSe₆ octahedron]", "Se1": "3 Li at 2.79 Å and 3 Pa at 2.89 Å", "Se2": "1 V at 2.71 Å, 2 Li at 2.81 Å and 2 Pa at 2.87 Å"}, "lowest_mixture_of_other_formulas": [{"formula": "Li2PaSe3", "space_group": "Fddd", "share_of_atoms": 0.6, "formation_energy_eV_per_atom": -1.561, "structure_is_by_analogy": true}, {"formula": "Pa7Se12", "space_group": "P-6", "share_of_atoms": 0.211, "formation_energy_eV_per_atom": -1.629, "structure_is_by_analogy": true}, {"formula": "VSe", "space_group": "P6_3/mmc", "share_of_atoms": 0.133, "formation_energy_eV_per_atom": -1.059, "structure_is_from": "the Materials Project"}, {"formula": "Pa2Se3", "space_group": "Pnma", "share_of_atoms": 0.056, "formation_energy_eV_per_atom": -1.596, "structure_is_by_analogy": true}], "energy_above_that_mixture_meV_per_atom": 38}, "notes_on_the_results": {"notes": ["Through its 6 Se, Li shares edges with 4 Li, 4 Pa and 2 V, and corners with 6 Pa. Through its 6 Se, Pa shares edges with 4 Li, 4 Pa and 2 V, and corners with 6 Li. Through its 6 Se, V shares edges with 6 Li and 6 Pa.", "The formation energy is relative to bcc Li, tetragonal Pa, bcc V and trigonal Se.", "The magnetic order is undecided, since the lowest states are too close to rank with confidence.", "Spin–orbit coupling's change in the states at the Fermi level is so large that it may come from a sharp peak in the density of states, and is then unreliable."]}, "run_times": {"relaxation_and_ground_state": ["The learned potential PET-OMat, first guess at the structure, which DFT may not use (15 atoms): 10 s on 4 vCPUs (AMD EPYC).", "r²SCAN single point, 2 runs (15 atoms): 17 s (5×5×5 k-mesh, light settings) and 23 s (3×3×3 k-mesh, spin-polarised) on 4 vCPUs (Intel Xeon).", "r²SCAN single point, 14 runs (spin-polarised): from 11 s (15 atoms, 5×5×5 k-mesh, light settings) to 2.0 min (60 atoms, 100 k-points) on 16 vCPUs (Intel Xeon), summing to 9.4 min.", "r²SCAN relaxation (15 atoms, 5×5×5 k-mesh, spin-polarised, 6 steps): 51 s on 16 vCPUs (Intel Xeon).", "r²SCAN single point with band energies, 3 runs (15 atoms, 400 k-points, spin-polarised): from 38 s (bands at 8 k-points) to 63 s (bands at 15 k-points) on 16 vCPUs (Intel Xeon), summing to 2.7 min.", "r²SCAN single point with density of states (15 atoms, 4×4×4 k-mesh, 8×8×8 k-mesh for the density of states, spin-polarised): 23 s on 16 vCPUs (Intel Xeon).", "r²SCAN+SOC single point with density of states (15 atoms, 4×4×4 k-mesh, 8×8×8 k-mesh for the density of states): 2.3 min on 16 vCPUs (Intel Xeon).", "Together these used 4.2 vCPU-hours."]}}